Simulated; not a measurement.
{"formula": "MnPtGa", "space_group": "P6_3/mmc", "property": "relaxed structure and ground state", "method": {"name": "SCAN", "program": "VASP 6.6.1", "in_general": "The crystal is relaxed with density functional theory in VASP, a plane-wave PAW code, using SCAN, a meta-GGA functional, with spin. DFT starts from a learned potential's guess (PET-MAD or PET-OMat) where that lies near the starting structure, and from the starting structure too where the guess goes far. A few collinear magnetic orders are tried wherever a moment survives, and the relaxation keeps the starting symmetry unless such an order lowers it. All this is at 0 K, for perfectly ordered crystals, without zero-point energy, spin–orbit coupling, a Hubbard U or long-range dispersion forces. VASP gives the energies, forces and stresses, and our own optimiser moves the atoms and the cell, with the stress corrected for the finite cutoff."}, "structure": {"cell": {"a": 4.297, "c": 5.544}, "sites": [["Mn", "2a", 0, 0, 0], ["Pt", "2c", "1/3", "2/3", 0.25], ["Ga", "2d", "1/3", "2/3", 0.75]], "relaxed_in": "SCAN", "starting_structure": "a measured one from the Crystallography Open Database", "before_relaxation": {"space_group": "P6_3/mmc", "cell": {"a": 4.328, "c": 5.576}, "sites": [["Mn", "2a", 0, 0, 0], ["Pt", "2c", "1/3", "2/3", 0.25], ["Ga", "2d", "1/3", "2/3", 0.75]]}}, "values": {"volume_Å3_per_atom": 14.77, "density_g_per_cm3": 11.98, "formation_energy_eV_per_atom": -0.689, "band_gap_eV": 0.0, "magnetic_order": "antiferromagnetic", "net_spin_moment_μB_per_formula_unit": 0.0, "largest_atomic_spin_moment_μB": 4.02}, "measured": ["Measured at an unlisted temperature: a = 4.328 Å and c = 5.576 Å (Journal of the Less-Common Metals 99, 125, 1984; COD 1523336). The relaxed volume is 2.0% smaller."], "notes_on_the_results": {"notes": ["Relaxed MnPtGa: space group P6_3/mmc, 6 atoms in the primitive cell, 14.77 Å³ per atom, 11.98 g/cm³", "Neighbours: Mn has 2 Mn at 2.77 Å, 6 Pt at 2.84 Å and 6 Ga at 2.84 Å. Pt has 5 Ga (3 at 2.48 and 2 at 2.77 Å) and 6 Mn at 2.84 Å. Ga has 5 Pt (3 at 2.48 and 2 at 2.77 Å) and 6 Mn at 2.84 Å. The shortest Pt–Pt distance is 3.72 Å and Ga–Ga 3.72 Å.", "Formation energy: −0.689 eV per atom, from antiferromagnetic δ-Mn (space group Im-3m, not its usual form), fcc Pt (space group Fm-3m, ferromagnetic in SCAN, unlike the real metal) and α-Ga (space group Cmce).", "Magnetism: antiferromagnetic, with no net moment. Spins are opposed in all of the Mn–Mn pairs at 2.77 Å. The spins form alternating (001) layers, 2.8 Å apart. The moments within atomic spheres, whose radii are about 0.4 of each atom's shortest bond and so grow with it, are Mn ±4.02 μB.", "This is the lowest state found from six collinear starts. On the structure relaxed from parallel spins, rougher runs with fewer k-points give the states these energies in meV per Mn, by the share of Mn–Mn pairs that are opposed: this order (all at 2.80 Å and none at 4.28 Å), −31; half at 2.80 Å and none at 4.28 Å, −10.3; parallel, 0; none at 2.80 Å and 2/3 at 4.28 Å, +52. With each relaxed and with the full k-points, this state lies 38 meV per Mn below parallel spins. The list leaves out further states, from +55 up.", "Band gap (SCAN): none, so it is a metal. The density of states at the Fermi level, averaged over about 0.1 eV, is 0.34 per eV per atom."]}, "run_times": {"this_calculation": ["VASP, SCAN single point, 4 runs (spin-polarised, light settings): from 16 min (6 atoms, 384 k-points) to 46 min (6 atoms, 100 k-points) on 4 vCPUs (AMD EPYC), summing to 2.3 h.", "VASP, SCAN single point, 5 runs (spin-polarised): from 8.7 min to 3.0 h (both of those: 12 atoms, 192 k-points, light settings) on 16 vCPUs, summing to 3.8 h.", "The learned potential PET-OMat, finite-difference Hessian to precondition DFT's relaxation, 5 runs: from 8 s to 13 s (both of those: 6 atoms) on 4 vCPUs, summing to 51 s.", "VASP, SCAN relaxation, 5 runs (spin-polarised): from 13 min (6 atoms, 567 k-points, 3 steps) to 47 min (12 atoms, 120 k-points, 7 steps) on 16 vCPUs, summing to 2.1 h.", "VASP, SCAN single point with band energies (6 atoms, 567 k-points, bands at 162 k-points, spin-polarised): 16 min on 16 vCPUs (Intel Xeon).", "Together these used 107 vCPU-hours."]}}